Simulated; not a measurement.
{"formula": "CuNiMnTe3", "space_group": "P2_1/m", "property": "electric field gradients and quadrupole couplings", "method": {"name": "r²SCAN+rVV10", "program": "our DFT code", "known_error": "In our tests on 74 crystals, none a known magnet or with a U, 83 quadrupole couplings lay typically 10% from the measured ones, but small ones can be far off, and in four salts with nearly degenerate d orbitals Fe's Mössbauer splittings were mostly 1.6 to 3 times too large."}, "notes": ["The gradients are for atoms at rest. Vzz is the tensor's principal value of largest size. A coupling is the size of eQVzz/h, for the isotope's tabulated quadrupole moment Q (Stone, IAEA, INDC(NDS)-0833, 2021). A site's number counts its element's sites in the structure's order.", "Spin–orbit coupling is left out, which can move the gradients at and beside Te. In our tests it moved some heavy elements' by next to nothing, and Bi's in Bi₂Se₃ by over half.", "The gradient at Ni is less sure than the known error says. In our repeats of gradients over 0.3 × 10²¹ V/m² that passed our other checks, our DFT code's and VASP's sizes differed by over a quarter at 17 of 48 sites of Ni and 12 of 44 of Ir, against 4% of all others.", "The gradients are those of the magnetic state, whose order, uneven filling of the orbitals or slight distortion can give a site a gradient or an asymmetry that the structure's symmetry forbids. Where it makes a site's atoms differ, the largest is given. An NQR line leaves out the hyperfine field of that order, which would split it.", "The remaining notes are on the crystal's structure and ground state.", "r²SCAN+rVV10 can give a metal moments that are too large, or that the real one lacks, and can choose the wrong order."], "caution": "Some of these results are doubtful; see the notes after them.", "structure": {"cell": {"a": 7.435, "b": 3.805, "c": 10.087, "beta": 106.36}, "sites": [["Cu", "2e", 0.0938, 0.25, 0.0844], ["Ni", "2e", 0.5429, 0.25, 0.4285], ["Mn", "2e", 0.7017, 0.25, 0.7027], ["Te", "2e", 0.0745, 0.25, 0.8241], ["Te", "2e", 0.2338, 0.25, 0.4961], ["Te", "2e", 0.4572, 0.25, 0.1707]], "relaxed_in": "r²SCAN+rVV10", "starting_structure": "a calculated one from the Open Quantum Materials Database"}, "values": {"sites": {"Cu": {"Vzz_1e21_V_per_m2": 1.02, "asymmetry": 0.08, "Vzz_axis": "at 38° to its shortest bond (to Te)", "isotope": "63Cu", "quadrupole_coupling_size_MHz": 5.45, "highest_NQR_line_MHz": 2.73}, "Ni": {"Vzz_1e21_V_per_m2": 1.22, "asymmetry": 0.25, "isotope": "61Ni", "quadrupole_coupling_size_MHz": 4.79, "highest_NQR_line_MHz": 2.42}, "Mn": {"Vzz_1e21_V_per_m2": -1.38, "asymmetry": 0.3, "isotope": "55Mn", "quadrupole_coupling_size_MHz": 11.0, "highest_NQR_line_MHz": 3.25}, "Te1": {"Vzz_1e21_V_per_m2": -12.6, "asymmetry": 0.92}, "Te2": {"Vzz_1e21_V_per_m2": -6.14, "asymmetry": 0.11}, "Te3": {"Vzz_1e21_V_per_m2": -11.1, "asymmetry": 0.52}}}, "ground_state": {"method": "r²SCAN+rVV10", "program": "our DFT code", "energy_above_hull_meV_per_atom": 39, "magnetic_order": "ferrimagnetic"}, "notes_on_the_results": {"notes": ["At Cu, a coarser mesh of k-points changes the gradient by 8%.", "By Löwdin's projections, Cu's d orbitals hold 9.75 electrons, and dxy + dx²−y² − (dxz + dyz)/2 − dz² is +0.05, with z along the axis of Vzz. These counts move charge from anions to cations, so they compare only between sites with like neighbours, and to about 0.03 electron. A positive imbalance makes Vzz more positive, but uneven p orbitals, which aren't counted, often outweigh it.", "At Ni, Mn, Te1, Te2 and Te3, a coarser mesh of k-points may change the gradient by up to a quarter, or by 0.04 × 10²¹ V/m² where it is small.", "Where the asymmetry is near 1, Vzz's sign and axis say little."]}, "run_times": {"this_property": ["Our DFT code, r²SCAN+rVV10 single point with electric field gradients, 2 runs (12 atoms, spin-polarised): 2.0 min (330 k-points) and 3.6 min (700 k-points) on 16 vCPUs (AMD EPYC).", "Our DFT code, r²SCAN+rVV10 single point (12 atoms, 320 k-points, spin-polarised): 1.9 min on 16 vCPUs (AMD EPYC).", "Together these used 2.0 vCPU-hours."]}}